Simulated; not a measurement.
{"formula": "Pb(N3)Br", "space_group": "Pnma", "property": "refractive index and optical absorption", "method": {"name": "r²SCAN by independent particles, moved to HSE06's gap, without excitons, local fields, phonons or spin–orbit coupling", "program": "dft", "known_error": "In our tests on 54 crystals with direct gaps over 1.2 eV, it missed the refractive index measured below the gap by 3% on average, while Abbe numbers were about a quarter too high, and absorption near the edge was often only half the measured."}, "notes": ["Local fields, which are strong in a molecule or a molecular ion, would lower the index most along its bonds, and can halve the birefringence. If p, d or f levels of Pb form a band edge, spin–orbit coupling mixes them, which can shrink the spread between polarisations.", "The onsets share the error of HSE06's gap. In our tests on ten halides of Tl or Pb, HSE06 without spin–orbit coupling missed the measured gap by 0.3 eV on average, either way.", "In our tests on five halides of Tl or Pb, HSE06's gap with the coupling was 0.4 to 1.0 eV narrower than the measured one.", "Coordinates of k are in the reciprocal axes of the conventional cell.", "The remaining notes are on the crystal's structure and ground state.", "r²SCAN makes azides too stable beside N₂. So an azide can seem stable though the real one would release energy by giving off N₂.", "Without spin–orbit coupling, the gap in r²SCAN of a halide of Tl or Pb is typically about 10% too narrow.", "With spin–orbit coupling a gap in r²SCAN is usually too narrow, so it needn't be nearer the real one than the gap without."], "caution": "Some of these results are doubtful; see the notes after them.", "values": {"refractive_index_at_long_wavelengths": 2.29, "electronic_permittivity": 5.24, "refractive_index_at_589_nm": 2.41, "refractive_index_at_589_nm_by_polarisation": {"along a": 2.27, "along b": 2.18, "along c": 2.75}, "birefringence_at_long_wavelengths": 0.477, "birefringence_at_589_nm": 0.566, "abbe_number": 14, "onset_of_direct_absorption_at_1_per_μm_eV": 3.85, "onset_above_band_gap_eV": 0.34, "onset_of_direct_absorption_at_10_per_μm_eV": 3.97, "direct_absorption_at_589_nm_per_μm": 0, "efficiency_of_an_ideal_solar_cell_0.5_μm_thick_by_direct_absorption_percent": 0.1}, "structure": {"cell": {"a": 7.947, "b": 4.262, "c": 11.264}, "sites": [["Pb", "4c", 0.2279, 0.25, 0.0686], ["N", "4c", 0.0019, 0.25, 0.8954], ["N", "4c", 0.0698, 0.25, 0.8009], ["N", "4c", 0.138, 0.25, 0.7104], ["Br", "4c", 0.1485, 0.25, 0.4018]], "relaxed_in": "r²SCAN", "starting_structure": "a calculated one from the Open Quantum Materials Database"}, "ground_state": {"method": "r²SCAN", "program": "dft", "energy_above_hull_meV_per_atom": 303, "magnetic_order": "none"}, "notes_on_the_results": {"notes": ["Every transition is moved up by 0.57 eV, which makes the least direct gap 3.83 eV, as in HSE06. The band gap in HSE06 is 3.51 eV, and without phonons nothing is absorbed between the two.", "The transition across r²SCAN's least direct gap, at a point near k = (0, 0.44, 0), is allowed: its Kane energy 2|p|²/m is 1.21 eV, as a mean over polarisations (3.5 along a, 0.15 along b and 0.00 along c). That is summed over the 2 transitions within about 0.03 eV of the lowest.", "Some polarisation reaches 1 per μm at 3.83 eV, and at 3.99 eV all of them do, a spread of 0.16 eV. By axis, it is first reached at 3.83 eV along a, 3.99 eV along b and 3.91 eV along c.", "Up to 11 eV, the mean ε₂, smoothed by 0.1 eV, has peaks of 9.3 at 4.7 eV and 9.8 at 5.5 eV.", "Spin–orbit coupling, which is left out, narrows the least direct gap by 0.53 eV, and may move the onsets by as much. A solar cell's efficiency could be far from this one."]}, "run_times": {"this_property": ["HSE06 single point with band energies (20 atoms, 30 k-points, bands at 8 k-points): 20 s on 16 vCPUs (AMD EPYC).", "r²SCAN single point with independent-particle optics (20 atoms, 48 k-points, 24-point k-mesh for the optics, 147 bands, k·p interpolation between the k-points): 63 s on 4 vCPUs (AMD EPYC).", "r²SCAN single point with independent-particle optics (20 atoms, 48 k-points, 1 k-point for the optics, 36 empty bands): 20 s on 4 vCPUs (AMD EPYC).", "Together these used 11 vCPU-minutes."]}}